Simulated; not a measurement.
{"formula": "DyPtBi", "space_group": "F-43m", "property": "phonon spectrum", "method": {"name": "harmonic phonons by finite displacements in r²SCAN", "program": "Our DFT code for the forces and phonopy 4.13 for the interpolation, with our own scripts for the force constants and sums", "known_error": "In our tests on crystals that r²SCAN makes metals without moments, the entropy at 298 K was typically 2% from the measured one and at worst 13% too low (13 crystals), the highest optical frequency at Γ, without any longitudinal shift, typically 4% and at worst 14% (14), and the zone's boundary wasn't tested."}, "notes": ["The force constants are from frozen waves at 6 distinct wavevectors, on a superlattice that is at least 13 Å across.", "The electrons are smeared by 0.15 eV, which weakens any anomaly that comes from the Fermi surface.", "The sums over the modes are given whether or not the crystal survives to each temperature, and leave out anharmonicity, thermal expansion and the electrons' part.", "The sums also lack the part of the 4f electrons that are held in the core.", "The k-points can move a metal's low modes far: in our tests a denser mesh raised one by half in one metal, and made a large imaginary one real in another.", "An instability that the Fermi surface causes between the calculated wavevectors could be missed, as could a weak one to a uniform strain.", "The Debye temperature is that of a Debye spectrum with the same mean frequency, and can lie far from the usual one, which rests on the sound waves.", "The dispersion's lines are in the reciprocal axes of the conventional cell, and run from Γ up to the wave that doubles the primitive cell. A point with * is interpolated, which is least sure for the lowest branches, and can make a real mode imaginary.", "The vibrations are calculated without spin–orbit coupling, which can shift them with such heavy atoms.", "Our tests of these vibrations against measurement had no crystal with a partly filled 4f shell in the core.", "The remaining notes are on the crystal's structure and ground state.", "Dy is calculated as trivalent, with its 4f electrons held in the core, so their moment and levels are left out. Its PAW file is pslibrary's, regenerated with an added f projector that was set by agreement with VASP.", "The ground state's values with spin–orbit coupling are our DFT code's without it, plus the changes that VASP finds in r²SCAN, since our DFT code can't add it with our PAW files that hold 4f electrons in the core."], "caution": "Some of these results are doubtful; see the notes after them.", "structure": {"cell": {"a": 6.686}, "sites": [["Dy", "4a", 0, 0, 0], ["Pt", "4c", 0.25, 0.25, 0.25], ["Bi", "4b", 0.5, 0.5, 0.5]], "relaxed_in": "r²SCAN", "starting_structure": "a calculated one from the Materials Project"}, "values": {"has_imaginary_modes": false, "highest_frequency_cm-1": 147, "optical_frequencies_at_gamma_cm-1": [113, 113, 113, 131, 131, 131], "frequencies_at_zone_boundary_cm-1": {"L": [60, 60, 93, 106, 106, 113, 128, 128, 138], "X": [75, 75, 77, 85, 85, 102, 141, 141, 147]}, "dispersion_cm-1": {"(ζ, 0, 0)": {"ζ = 0": [0, 0, 0, 113, 113, 113, 131, 131, 131], "ζ = 1/4*": [23, 23, 44, 111, 111, 113, 130, 133, 133], "ζ = 1/2": [44, 44, 79, 103, 106, 106, 135, 138, 138], "ζ = 3/4*": [62, 62, 86, 96, 96, 97, 140, 140, 143], "ζ = 1": [75, 75, 77, 85, 85, 102, 141, 141, 147]}, "(ζ, ζ, 0)": {"ζ = 0": [0, 0, 0, 113, 113, 113, 131, 131, 131], "ζ = 1/4*": [33, 33, 60, 107, 112, 114, 127, 133, 136], "ζ = 1/2": [59, 61, 87, 93, 105, 116, 128, 131, 143], "ζ = 3/4*": [73, 77, 81, 83, 91, 111, 136, 137, 146], "ζ = 1": [75, 75, 77, 85, 85, 102, 141, 141, 147]}, "(ζ, ζ, ζ)": {"ζ = 0": [0, 0, 0, 113, 113, 113, 131, 131, 131], "ζ = 1/8*": [21, 21, 38, 111, 113, 113, 130, 130, 133], "ζ = 1/4*": [40, 40, 71, 107, 112, 112, 130, 130, 138], "ζ = 3/8*": [54, 54, 91, 107, 108, 108, 129, 129, 139], "ζ = 1/2": [60, 60, 93, 106, 106, 113, 128, 128, 138]}}, "density_of_states": {"bin_width_cm-1": 10, "percent_of_modes": [0, 0, 1, 1, 2, 5, 8, 8, 11, 10, 10, 10, 7, 16, 10]}, "mean_frequency_cm-1": 102, "mean_frequency_by_element_cm-1": {"Dy": 115, "Pt": 92, "Bi": 100}, "debye_temperature_of_the_mean_frequency_K": 195, "widest_gap_cm-1": 0, "zero_point_energy_meV_per_atom": 18.9, "vibrational_free_energy_meV_per_atom": {"50 K": 18, "100 K": 11, "200 K": -18, "298 K": -58, "600 K": -227, "1000 K": -510}, "vibrational_entropy_J_per_K_mol_atoms": {"50 K": 7.0, "100 K": 19.0, "200 K": 34.6, "298 K": 44.3, "600 K": 61.5, "1000 K": 74.2}, "isochoric_heat_capacity_J_per_K_mol_atoms": {"50 K": 13.0, "100 K": 20.7, "200 K": 23.8, "298 K": 24.4, "600 K": 24.8, "1000 K": 24.9}, "isochoric_specific_heat_at_298_K_J_per_g_K": 0.129, "mean_on_site_force_constant_N_per_m": {"Dy": 134, "Pt": 106, "Bi": 132}, "rms_displacement_along_one_axis_at_298_K_Å": {"Dy": 0.074, "Pt": 0.082, "Bi": 0.074}, "rms_displacement_along_one_axis_at_0_K_Å": {"Dy": 0.032, "Pt": 0.033, "Bi": 0.03}}, "ground_state": {"method": "r²SCAN", "program": "our DFT code", "energy_above_hull_meV_per_atom": 0, "magnetic_order_without_4f_moments": "none"}, "notes_on_the_results": {"notes": ["The zone's boundary is listed only where a wave doubles the cell. The softest mode there has 58% of its kinetic energy on Pt, 23% on Bi and 19% on Dy, and moves the atoms mostly across the wavevector. Pt moves furthest.", "The spectrum has no gap wider than 6 cm⁻¹.", "It's calculated as a metal, without LO–TO splitting, so if the real crystal has a gap, the top of each band of modes may be too low.", "The remaining notes are on the crystal's structure and ground state.", "The ground state's bands, in r²SCAN, touch or overlap only slightly, and that functional can close a real gap."]}, "run_times": {"this_property": ["Our DFT code, r²SCAN single point (3 atoms, 12×12×12 k-mesh): 17 s on 4 vCPUs (Intel Xeon).", "Our DFT code, r²SCAN single point, 14 runs: from 19 s (6 atoms, 864 k-points) to 2.3 min (12 atoms, 432 k-points) on 16 vCPUs, summing to 15 min.", "phonopy, phonon spectrum and thermal properties from given force constants (3 atoms): 2 s on 4 vCPUs (Intel Xeon).", "phonopy, phonon density of states from given force constants (3 atoms): 3 s on 4 vCPUs (Intel Xeon).", "phonopy, phonon dispersion from given force constants (3 atoms): 1 s on 4 vCPUs (Intel Xeon).", "Together these used 4.1 vCPU-hours."]}}